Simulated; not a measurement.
{"formula": "Tl2Cd3Br8", "space_group": "C2/m", "property": "electric field gradients and quadrupole couplings", "method": {"name": "r²SCAN+rVV10", "program": "dft", "known_error": "In our tests on 74 crystals, 83 quadrupole couplings of various elements lay typically 10% from the measured ones, and within 25% four times in five, though small ones can be far off."}, "notes": ["The gradients are for atoms at rest. Vzz is the tensor's principal value of largest size. A coupling is the size of eQVzz/h, for the isotope's tabulated quadrupole moment Q (Stone, IAEA, INDC(NDS)-0833, 2021). A site's number counts its element's sites in the structure's order.", "Spin–orbit coupling is left out, which can move the gradients at and beside Tl. In our tests it moved some heavy elements' by next to nothing, and Bi's in Bi₂Se₃ by over half.", "We haven't compared a gradient at Tl with measurement, so the known error doesn't cover it.", "The remaining notes are on the crystal's structure and ground state.", "Without spin–orbit coupling, the gap in r²SCAN+rVV10 of a halide of Tl or Pb is typically about 10% too narrow.", "With spin–orbit coupling a gap in r²SCAN+rVV10 is usually too narrow, so it needn't be nearer the real one than the gap without."], "caution": "Some of these results are doubtful; see the notes after them.", "structure": {"cell": {"a": 15.87, "b": 8.057, "c": 7.083, "beta": 107.26}, "sites": [["Tl", "4i", 0.2608, 0, 0.8332], ["Cd", "2a", 0, 0, 0], ["Cd", "4h", 0, 0.259, 0.5], ["Br", "4i", 0.1027, 0, 0.4015], ["Br", "4i", 0.3874, 0, 0.5513], ["Br", "8j", 0.0996, 0.2404, 0.8943]], "relaxed_in": "r²SCAN+rVV10", "starting_structure": "a calculated one from the Alexandria database"}, "values": {"sites": {"Tl": {"Vzz_1e21_V_per_m2": -8.05, "asymmetry": 0.13}, "Cd1": {"Vzz_1e21_V_per_m2": 4.63, "asymmetry": 0.1}, "Cd2": {"Vzz_1e21_V_per_m2": 0.75, "asymmetry": 0.84}, "Br1": {"Vzz_1e21_V_per_m2": -3.33, "asymmetry": 0.72, "Vzz_axis": "along a", "isotope": "79Br", "quadrupole_coupling_size_MHz": 24.9, "highest_NQR_line_MHz": 13.5}, "Br2": {"Vzz_1e21_V_per_m2": -20.2, "asymmetry": 0.02, "Vzz_axis": "at 88° to its shortest bond (to Cd)", "isotope": "79Br", "quadrupole_coupling_size_MHz": 151, "highest_NQR_line_MHz": 75.3}, "Br3": {"Vzz_1e21_V_per_m2": -16.0, "asymmetry": 0.03, "Vzz_axis": "at 88° to its shortest bond (to Cd)", "isotope": "79Br", "quadrupole_coupling_size_MHz": 119, "highest_NQR_line_MHz": 59.7}}}, "ground_state": {"method": "r²SCAN+rVV10", "program": "dft", "energy_above_hull_meV_per_atom": 49, "magnetic_order": "none"}, "notes_on_the_results": {"notes": ["By Löwdin's projections, Br1's p orbital along the axis of Vzz holds 1.88 electrons, and the two across it 1.86 each on average; Br2's p orbital along the axis of Vzz holds 1.95 electrons, and the two across it 1.82 each on average; Br3's p orbital along the axis of Vzz holds 1.90 electrons, and the two across it 1.82 each on average. These counts move charge from anions to cations, so they compare only between sites with like neighbours, and to about 0.03 electron. In our tests an imbalance of under 0.2 electron followed the gradient poorly.", "Where the asymmetry is near 1, Vzz's sign and axis say little."]}, "run_times": {"this_property": ["r²SCAN+rVV10 single point with electric field gradients (13 atoms, 100 k-points): 18 s on 16 vCPUs (Intel Xeon).", "r²SCAN+rVV10 single point (13 atoms, 100 k-points): 20 s on 16 vCPUs (Intel Xeon).", "Together these used 10 vCPU-minutes."]}}